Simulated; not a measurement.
{"formula": "Ga(SO4)F", "space_group": "C2/c", "property": "Seebeck coefficient against doping and temperature", "of": {"carriers": "holes"}, "method": {"name": "Boltzmann equation at a constant relaxation time, on HSE06's bands with spin–orbit coupling, as our own script fitted them to its levels and r²SCAN's", "program": "The DFT code and BoltzTraP2 26.3.1", "known_error": "In our only tests with gaps over 1 eV in r²SCAN, on three oxides and TiCoSb, whose gaps reach 2.2 eV, it fell short of all 14 measured coefficients, typically by a third."}, "notes": ["BoltzTraP2 interpolated the bands from 166 k-points that symmetry leaves distinct, and misses further points near the edges by about 1 meV.", "Each mass is that of one parabolic band with as many holes and the same conductivity or Seebeck coefficient.", "The values without an axis are for grains of all orientations side by side. In so low a symmetry the axes are the conductivity's principal ones, which are found anew at each doping and temperature.", "While one sign of carrier conducts, the coefficient depends on how the relaxation time changes with energy, and not on its length. The second set of values has scattering in proportion to the density of states, which in doped crystals missed measurements by more, nearly always falling short, and sometimes had the wrong sign.", "Doping only moves the Fermi level in the static crystal's bands, which is crude at 10²¹ per cm³. Phonon drag and polarons are left out, and whether the crystal can be so doped or so heated isn't calculated.", "The remaining notes are on the crystal's structure and ground state.", "The gap in r²SCAN is typically 20 to 30% too narrow, by our tests."], "caution": "Some of these results are doubtful; see the notes after them.", "values": {"net_doping_per_cm3": [1e+18, 1e+19, 1e+20, 1e+21], "seebeck_coefficient_microvolt_per_K": {"300 K": [620, 422, 231, 86], "600 K": [729, 531, 335, 160], "900 K": [795, 597, 400, 212]}, "seebeck_coefficient_with_scattering_by_density_of_states_microvolt_per_K": {"300 K": [559, 362, 173, 12], "600 K": [651, 453, 257, 73], "900 K": [714, 516, 318, 127]}, "seebeck_coefficient_by_axis_microvolt_per_K": {"best conducting": {"300 K": [617, 419, 228, 78], "600 K": [720, 522, 326, 149], "900 K": [784, 586, 389, 201]}, "second": {"300 K": [627, 429, 239, 101], "600 K": [744, 546, 351, 175], "900 K": [807, 608, 411, 221]}, "third": {"300 K": [621, 423, 233, 93], "600 K": [740, 542, 346, 174], "900 K": [814, 616, 419, 233]}}, "conductivity_over_relaxation_time_1e18_per_ohm_m_s": {"300 K": [0.012, 0.12, 1.1, 8.9], "600 K": [0.0081, 0.081, 0.79, 6.4], "900 K": [0.0054, 0.054, 0.53, 4.7]}, "conductivity_over_relaxation_time_by_axis_1e18_per_ohm_m_s": {"best conducting": {"300 K": [0.022, 0.22, 2.1, 16], "600 K": [0.014, 0.14, 1.4, 11], "900 K": [0.0092, 0.091, 0.9, 7.7]}, "second": {"300 K": [0.0078, 0.078, 0.77, 6.6], "600 K": [0.006, 0.059, 0.58, 5.1], "900 K": [0.0042, 0.042, 0.42, 3.8]}, "third": {"300 K": [0.0054, 0.054, 0.53, 4.3], "600 K": [0.0039, 0.039, 0.38, 3.2], "900 K": [0.0028, 0.028, 0.27, 2.5]}}, "fermi_level_below_the_valence_band_top_eV": {"300 K": [-0.12, -0.06, 0.0, 0.11], "600 K": [-0.31, -0.2, -0.07, 0.07], "900 K": [-0.54, -0.37, -0.19, 0.0]}, "conductivity_mass_in_electron_masses": {"300 K": [2.4, 2.4, 2.5, 3.2], "600 K": [3.5, 3.5, 3.6, 4.4], "900 K": [5.2, 5.2, 5.3, 6.0]}, "seebeck_mass_in_electron_masses": {"300 K": [2.7, 2.7, 2.7, 3.0], "600 K": [3.1, 3.1, 3.1, 3.4], "900 K": [3.5, 3.5, 3.5, 3.6]}, "highest_power_factor_over_relaxation_time_1e10_W_per_m_K2_s": {"300 K": 7.4, "600 K": 16, "900 K": 21}, "doping_at_that_power_factor_per_cm3": {"300 K": 4e+20, "600 K": 1e+21, "900 K": 1e+21}, "seebeck_coefficient_at_that_power_factor_microvolt_per_K": {"300 K": 140, "600 K": 162, "900 K": 212}, "gap_of_these_bands_eV": 6.25}, "structure": {"cell": {"a": 7.17, "b": 7.021, "c": 7.179, "beta": 119.77}, "sites": [["Ga", "4c", 0.25, 0.25, 0], ["S", "4e", 0, 0.1336, 0.25], ["O", "8f", 0.0986, 0.261, 0.1606], ["O", "8f", 0.1662, 0.0156, 0.4229], ["F", "4e", 0, 0.6639, 0.25]], "relaxed_in": "r²SCAN", "starting_structure": "a calculated one, made by putting other elements into a structure from the Materials Project or the Crystallography Open Database and relaxing it with the learned potential PET-OMat"}, "ground_state": {"method": "r²SCAN", "program": "dft", "energy_above_hull_meV_per_atom": 0, "magnetic_order": "none"}, "notes_on_the_results": {"notes": ["The bands are r²SCAN's, corrected by a fit to HSE06's own levels at 43 k-points. Near the edges the fit misses a point that is left out of it by about 1 meV, on average.", "The bands have a gap of 6.25 eV, against a gap of 4.97 eV in r²SCAN with spin–orbit coupling.", "Within 0.3 eV of their top, the valence bands have maxima at Γ (one valley), at the zone-boundary point k = (0.5, 0.5, −0.5) (2 valleys, 0.15 eV lower), at the zone-boundary point k = (0, 0, 0.5) (one valley, 0.21 eV lower), at a point near k = (0.19, 0.21, −0.25) (4 valleys, 0.28 eV lower) and further off at other points. Here k is in the reciprocal axes of the conventional cell. Valleys with a barrier of under 15 meV between them count as one.", "The highest power factor is sought among the dopings of 10¹⁷ to 10²¹ per cm³ that give the coefficient the carriers' own sign, and leave the Fermi level within 0.5 eV of the gap. At 900 K it is still rising at one of those limits."]}, "run_times": {"this_property": ["r²SCAN+SOC single point with band energies, 5 runs (14 atoms, 72 k-points): from 9 s (bands at 12 k-points) to 26 s (bands at 70 k-points) on 16 vCPUs (Intel Xeon), summing to 78 s.", "Gaussian-process model of a hybrid's correction to the bands, 3 runs: 1 s each on 4 vCPUs (Intel Xeon), summing to 3 s.", "HSE06+SOC single point with band energies, 2 runs (14 atoms, 30 k-points, light settings): 66 s (bands at 18 k-points) and 73 s (bands at 13 k-points) on 16 vCPUs (Intel Xeon).", "BoltzTraP2, band interpolation and Boltzmann transport (14 atoms, 7 bands, 166 irreducible k-points): 6 s on 4 vCPUs (Intel Xeon).", "BoltzTraP2, band interpolation and search for valleys (14 atoms, 7 bands, 166 irreducible k-points): 3 s on 4 vCPUs (Intel Xeon).", "Together these used 59 vCPU-minutes."]}}